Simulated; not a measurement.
{"formula": "LiY2NbO6", "space_group": "P2_1/c", "property": "refractive index and optical absorption", "method": {"name": "r²SCAN by independent particles, moved to HSE06's gap, without excitons, local fields, phonons or spin–orbit coupling", "program": "dft", "known_error": "In our tests on 54 crystals with direct gaps over 1.2 eV, it missed the refractive index measured below the gap by 3% on average, while Abbe numbers were about a quarter too high, and absorption near the edge was often only half the measured."}, "notes": ["The onsets share the error of HSE06's gap. In our tests on 35 oxides of early transition metals to which it gave over 4 eV, HSE06's gap was always wider than the measured one, mostly an edge of absorption, by 1.0 eV on average.", "Coordinates of k are in the reciprocal axes of the conventional cell.", "The remaining notes are on the crystal's structure and ground state.", "In a wide-gap oxide of Ti, V, Nb, Ta, Mo or W, the gap in r²SCAN is typically 0 to 15% below the measured edge of absorption, by our tests."], "structure": {"cell": {"a": 5.336, "b": 5.651, "c": 9.327, "beta": 122.81}, "sites": [["Li", "2a", 0, 0, 0], ["Y", "4e", 0.216, 0.0696, 0.7428], ["Nb", "2d", 0.5, 0, 0.5], ["O", "4e", 0.1445, 0.1871, 0.4432], ["O", "4e", 0.2433, 0.7106, 0.4237], ["O", "4e", 0.3966, 0.0573, 0.2641]], "relaxed_in": "r²SCAN", "starting_structure": "a guess, made by putting other elements into a known structure and scaling its cell"}, "values": {"refractive_index_at_long_wavelengths": 2.05, "electronic_permittivity": 4.21, "refractive_index_at_589_nm": 2.09, "refractive_index_at_589_nm_by_polarisation": {"at 6° from c": 2.06, "along b": 2.11, "nearly perpendicular to the bc plane": 2.12}, "birefringence_at_long_wavelengths": 0.052, "birefringence_at_589_nm": 0.056, "abbe_number": 34, "onset_of_direct_absorption_at_1_per_μm_eV": 5.4, "onset_above_band_gap_eV": 0.25, "onset_of_direct_absorption_at_10_per_μm_eV": 5.52, "direct_absorption_at_589_nm_per_μm": 0, "efficiency_of_an_ideal_solar_cell_0.5_μm_thick_by_direct_absorption_percent": 0.0}, "ground_state": {"method": "r²SCAN", "program": "dft", "energy_above_hull_meV_per_atom": 37, "magnetic_order": "none"}, "notes_on_the_results": {"notes": ["Every transition is moved up by 1.09 eV, which makes the least direct gap 5.30 eV, as in HSE06. The band gap in HSE06 is 5.15 eV, and without phonons nothing is absorbed between the two.", "The transition across r²SCAN's least direct gap, at a point near k = (0.5, 0, −0.2), is weak: its Kane energy 2|p|²/m is 0.08 eV, as a mean over polarisations. The first transition at that point whose mean Kane energy is 1 eV or more lies 0.35 eV higher.", "Some polarisation reaches 1 per μm at 5.33 eV, and at 5.45 eV all of them do, a spread of 0.11 eV. The first polarisation lies along b and the last at 14° from a, 90° apart.", "Up to 12 eV, the mean ε₂, smoothed by 0.1 eV, has peaks of 5.5 at 6.4 eV and 6.6 at 11.0 eV."]}, "run_times": {"this_property": ["HSE06 single point with band energies (20 atoms, 24 k-points, bands at 8 k-points): 24 s on 16 vCPUs (Intel Xeon).", "r²SCAN single point with independent-particle optics (20 atoms, 72 k-points, 36-point k-mesh for the optics, 159 bands, k·p interpolation between the k-points): 91 s on 4 vCPUs (Intel Xeon).", "r²SCAN single point with independent-particle optics (20 atoms, 72 k-points, 1 k-point for the optics, 63 empty bands): 34 s on 4 vCPUs (Intel Xeon).", "Together these used 15 vCPU-minutes."]}}